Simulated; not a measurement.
{"formula": "Mg2TiO4", "space_group": "P4_122", "property": "point defect", "of": {"defect": "interstitial Ti"}, "method": {"name": "HSE06 supercell at one k-point, with the atoms held where r²SCAN left them after a search in PBEsol, and corrected for its size", "program": "VASP 6.6.1, with our DFT code for the band gap and the permittivities, and pydefect 0.10.1 for the correction", "known_error": "This sort of defect wasn't checked systematically, but donors' levels deeper than 0.1 eV were 0.3 eV from measured ones on average, and anion vacancies' 0.5 eV."}, "notes": ["Charges from +4 to 0 were calculated, in a supercell of 112 atoms whose images lie 11.9 Å apart. There, at one mean-value k-point, away from Γ, VASP relaxed 14 defect structures with PBEsol, and then, with r²SCAN, the best at each charge that the defect held. A relaxation stops, often at its first step in the second functional, once it is predicted to gain under 4 meV more in the first or 8 meV in the second, and that gain is counted. One that runs out of steps may have up to 50 meV left. The size correction (after Kumagai and Oba) uses a static permittivity of 13.0 to 18.7 by axis.", "Each charge's spin was chosen in PBEsol, at a k-point that splits degenerate levels, so a higher one may be the true one. Only its likeliest places were calculated, so a lower one may have been missed. Only the nearest neighbours are listed, so longer bonds may be left out.", "In such a compound of Ti, HSE06's gap may be too wide as well as too narrow, and the levels' depths err with it.", "The remaining notes are on the crystal's structure and ground state.", "In a wide-gap oxide of Ti, V, Nb, Ta, Mo or W, the gap in r²SCAN is typically 0 to 15% below the measured edge of absorption, by our tests."], "caution": "Some of these results are doubtful; see the notes after them.", "values": {"host_band_gap_eV": 5.23, "stable_charges": [4, 3, 2, 1, 0], "further_charges_may_be_stable": true, "transition_levels": [{"charges": "+4/+3", "above_valence_band_eV": 3.22, "below_conduction_band_eV": 2.01}, {"charges": "+3/+2", "above_valence_band_eV": 4.05, "below_conduction_band_eV": 1.19}, {"charges": "+2/+1", "above_valence_band_eV": 4.34, "below_conduction_band_eV": 0.89}, {"charges": "+1/0", "above_valence_band_eV": 5.21, "below_conduction_band_eV": 0.02}]}, "structure": {"cell": {"a": 5.978, "c": 8.396}, "sites": [["Mg", "4a", 0, 0.2485, 0], ["Mg", "4c", 0.2521, 0.2521, 0.375], ["Ti", "4b", 0.5, 0.2365, 0], ["O", "8d", 0.0266, 0.2627, 0.7523], ["O", "8d", 0.2607, 0.4831, 0.9834]], "relaxed_in": "r²SCAN", "starting_structure": "a calculated one from the Materials Cloud three-dimensional crystals database, as copied in the data set Massive Atomic Diversity"}, "ground_state": {"method": "r²SCAN", "program": "our DFT code", "energy_above_hull_meV_per_atom": 5, "magnetic_order": "none"}, "notes_on_the_results": {"notes": ["VASP then ran HSE06 on five of the defect's structures and on the perfect cell, with the atoms held. Those are the states that were stable in r²SCAN or might become so, and the hybrid hasn't tested any other charge. The valence-band top is the perfect cell's highest level, moved by r²SCAN's step from its k-point to the true top, and the gap of 5.2 eV is HSE06's by our DFT code.", "As the Fermi level rises through the gap, the defect's charge goes from +4 to +3, then +2, then +1, then 0. (+4/+3) lies 3.22 eV above the valence-band top and 2.01 eV below the conduction-band bottom. (+3/+2) lies 4.05 eV above the valence-band top and 1.19 eV below the conduction-band bottom. (+2/+1) lies 4.34 eV above the valence-band top and 0.89 eV below the conduction-band bottom. (+1/0) lies 5.21 eV above the valence-band top and 0.02 eV below the conduction-band bottom. No negative state was found to be stable in the gap.", "Counting from the valence-band top, the study from r²SCAN's energies, in the same gap, has (+4/+3) at 3.43 eV; (+3/+2) at 3.88 eV; (+2/0) at 4.52 eV. Not all of that study's levels are settled.", "At a charge of +4, it has 5 O at 1.79 to 2.04 Å, and one Mg atom has moved 1.5 Å away from it. At a charge of +3, with one unpaired electron and 89% of the atoms' spin on one Ti, it has 5 O at 1.83 to 2.16 Å, and one Mg atom has moved 1.5 Å away from it. At a charge of +2, with two unpaired electrons and 83% of the atoms' spin on two Ti, it has 5 O at 1.88 to 2.12 Å, and one Mg atom has moved 1.5 Å away from it. At a charge of +1, with one unpaired electron and 72% of the atoms' spin on three Ti, it has 6 O at 2.00 to 2.28 Å, and 2 Mg atoms have moved 1.3 Å away from it. At a charge of 0, it has 6 O at 1.96 to 2.32 Å, and 2 Mg atoms have moved 1.3 Å away from it.", "At a charge of 0, HSE06 leaves a force of 0.9 eV/Å, net of any in the perfect cell, on an atom, so that state might gain up to some tenths of an eV by relaxing.", "Where Ti has a partly filled d or f shell, its levels are less sure, since its structures and spins are r²SCAN's, and a hybrid too can misplace such a shell. No run was made at a negative charge, since the search stops where PBEsol shows no level of the defect's own for more electrons, so such a state isn't ruled out."]}, "run_times": {"this_property": ["Our DFT code, r²SCAN single point (28 atoms, 36 k-points): 13 s on 4 vCPUs (AMD EPYC).", "Our DFT code, HSE06 single point (28 atoms, 32 k-points): 52 s on 16 vCPUs (AMD EPYC).", "Our DFT code, r²SCAN single point with band energies (28 atoms, 64 k-points, bands at 4 k-points): 22 s on 4 vCPUs (AMD EPYC).", "Our DFT code, r²SCAN DFPT Γ-point phonons, permittivity and Born charges with their ground state (28 atoms, 36 k-points, further k-points of its own for the field's response): 76 s on 16 vCPUs (AMD EPYC).", "pydefect, finite-size charge corrections, 20 runs: 2 to 4 s each on 4 vCPUs, summing to 51 s.", "Its runs, timed or not, include those on the perfect crystal, and the semilocal search for the defect's structures."]}}